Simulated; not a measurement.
{"property": "XPS core-level shifts at a defect", "host": "wurtzite GaN", "formula": "GaN", "space_group": "P6_3mc", "defect": "Mg on a site of Ga next to Sc on a site of Ga", "symbol": "Mg_Ga–Sc_Ga(-1)", "charge": -1, "series": ["Core-level shifts of Mg in wurtzite GaN", "Core-level shifts of Sc in wurtzite GaN", "Core-level shifts of the host's atoms around a guest on a site of Ga next to Sc on a site of Ga in wurtzite GaN"], "method": "Every value is calculated by DFT, and not measured, in the plane-wave PAW program VASP 6.6.1. The cell has 156 sites, on a lattice from r²SCAN in our DFT code, with one mean-value k-point, a cutoff of 410 eV, a finer grid for the density than usual and the PAW files Ga_d_GW, Mg_GW, N and Sc_sv. The start is the lowest state of this charge in an earlier search of many sites, shapes and spins, in r²SCAN and HSE06. Its relaxation is in the meta-GGA r²SCAN, as a closed shell. That state's bonds, charges and core levels are used to choose at most three atoms, within 5.5 Å of the defect. On that structure, r²SCAN, the screened hybrid HSE06 and the GGA PBEsol give each one's binding energy as the difference of two total energies (ΔSCF), without and with a whole core hole. Its electron leaves the cell, the valence electrons relax, and the atoms and the other core electrons are held. The hole has no spin, and there is no spin–orbit coupling. Such an energy holds a constant of the PAW file, so only its shift is given, from a reference in the same supercell. Our own code aligns each cell with the perfect one by its far atoms' core levels, and takes out the potential of a charged defect's images, as Kumagai and Oba's point charges (Phys. Rev. B 89, 195205) in the crystal's calculated static permittivity. Bader charges are from critic2, with the smooth valence density summed in the whole density's basins, so they can differ from all-electron ones. The warm-ups start from neutral atoms' density, which in a charged cell draws a harmless warning from VASP's mixer (BRMIX).", "definitions": "A positive shift is to a higher binding energy. It's that between two peaks of one sample, with one Fermi level, in the limit of few defects. A defect that moves the Fermi level also moves all the peaks together, which isn't counted. A charged defect's own potential is counted, with no screening by free carriers or by a nearby defect of the other sign. The initial-state part is from the Kohn–Sham core level in the ground state, and the screening part is the rest, which is negative where the electrons screen the hole better than at the reference. The final state is the one that an SCF with a closed shell reached, and there are no satellites, widths or intensities. Few atoms lie beside a dilute defect, so a shift doesn't show that its peak could be seen. A small v is a vacancy.", "lab_check": "This method missed its lab check, whose mark was a mean miss of 25%. On 36 shifts of a host's atom with one or two known bonds changed, r²SCAN's mean miss was 0.63 eV, or 56% of the measured shifts' mean size (59% in HSE06 and 52% in PBEsol). Of the 34 that were measured at 0.3 eV or more, it gave 33 the right sign and 1 almost no shift, but it gave the smaller shift of Si–H in silicon the wrong sign. All are lines of O, C, Si, Ge or As, so no metal's line was checked, and none was measured at a lone defect in a bulk crystal. They are of the same bond at a surface, at an interface or in a film, where its strain, screening and charge differ. Our shift was too large in 13 of the 14 where our defect was charged (mostly O–H), and too small in 15 of the 22 where it was neutral. On 6 shifts between two forms of a guest, mostly in heavily doped or implanted samples, r²SCAN's mean miss was 2.55 eV (89%), with every sign right. Most of that miss is from two shifts in SiO₂ between forms of opposite charge, which it made about 2.5 times too large.", "known_error": "In our tests in r²SCAN, a cell about twice as large moved 35 shifts at 16 charged defects by a mean 0.02 eV (1.5% of their mean size) and at most 0.08, and 12 shifts at 6 neutral ones by a mean 0.04 eV (6%) and at most 0.15, at a deep defect in silicon. A cutoff of 600 eV with harder PAW files for the light elements moved 20 shifts by a mean 0.01 eV (0.7%). Like atoms' core levels in the perfect cells differ by up to 0.04 eV, and mostly by under 0.01, so a shift of under 0.1 eV means little. Searching 61 defects again, with three times the random moves, found a lower state at 7 of their 183 stable charges (4%).", "notes": ["In our test on one pair of gas molecules, the frozen core of this PAW file for Mg made the Mg 2p shift 13% larger than all-electron ΔSCF's in PySCF."], "lines": [{"line": "Mg 2p", "atom": "Mg1", "which": "the defect's own Mg", "neighbours_in_r²SCAN": "4 N at 2.03 Å", "Bader_charge_in_r²SCAN_e": 1.62, "against": "the line of Mg_Ga(-1) in the same crystal", "shift_eV": {"r²SCAN": 0.01, "HSE06": 0.02, "PBEsol": 0.02}, "agreement_between_methods": "The three methods agree that it's within 0.1 eV of zero. They span 0.01 eV.", "parts_in_r²SCAN_eV": {"initial_state": 0.04, "screening": -0.03}, "alignment_and_images_included_in_r²SCAN_eV": 0.01, "reference_sites_in_r²SCAN": [{"neighbours": "4 N at 2.03 to 2.04 Å", "Bader_charge_e": 1.62}]}, {"line": "Sc 2p", "atom": "Sc2", "which": "the defect's own Sc", "neighbours_in_r²SCAN": "4 N at 2.03 to 2.07 Å", "Bader_charge_in_r²SCAN_e": 1.86, "against": "the line of Sc_Ga(0) in the same crystal", "shift_eV": {"r²SCAN": -0.53, "HSE06": -0.55, "PBEsol": -0.52}, "agreement_between_methods": "The three methods agree on the sign. They span 0.03 eV, or 6% of their mean size.", "parts_in_r²SCAN_eV": {"initial_state": -0.55, "screening": 0.02}, "alignment_and_images_included_in_r²SCAN_eV": -0.35, "reference_sites_in_r²SCAN": [{"neighbours": "4 N at 2.06 to 2.07 Å", "Bader_charge_e": 1.87}]}, {"line": "N 1s", "atom": "N3", "which": "the N whose bonds the defect changes most, or one of several such, which is on or near a site of its own, 2.0 Å from the nearest part of the defect", "neighbours_in_r²SCAN": "2 Ga at 1.90 Å, 1 Mg at 2.03 Å and 1 Sc at 2.03 Å", "Bader_charge_in_r²SCAN_e": -1.77, "against": "the line of N in the perfect crystal", "shift_eV": {"r²SCAN": -1.37, "HSE06": -1.4, "PBEsol": -1.35}, "agreement_between_methods": "The three methods agree on the sign. They span 0.05 eV, or 4% of their mean size.", "parts_in_r²SCAN_eV": {"initial_state": -1.48, "screening": 0.11}, "alignment_and_images_included_in_r²SCAN_eV": -0.34, "reference_sites_in_r²SCAN": [{"neighbours": "4 Ga at 1.95 Å", "Bader_charge_e": -1.61}]}], "structure_in_r²SCAN": {"shape": "One Mg lies on a 4-fold site of Ga, with 4 N at 2.03 Å. One Sc lies on a 4-fold site of Ga, with 4 N at 2.03 to 2.07 Å. Those two atoms are 3.22 Å apart.", "largest_force_eV_per_Å": 0.02, "triplet_above_the_closed_shell_at_this_structure_and_k_point_eV": 3.17, "nearest_and_most_shifted_atoms": {"columns": "atom, x, y and z (Å from the defect's middle), Bader charge (e), and initial-state shift (eV; Ga 2p, Mg 2p, N 1s and Sc 2p) from its own site in the perfect crystal, or for one of the defect's own atoms from its reference", "rows": ["Mg1 -0.802 0.462 1.317 +1.62 +0.04", "Sc2 0.802 -0.462 -1.317 +1.86 -0.55", "N3 0.875 -0.505 0.707 -1.77 -1.48", "N4 -0.794 2.382 0.647 -1.72 -1.12", "N5 -2.462 -0.502 0.647 -1.72 -1.13", "N6 -0.797 0.458 3.352 -1.72 -1.12", "N7 2.506 0.520 -1.958 -1.67 -0.78", "N8 0.799 -2.429 -1.957 -1.67 -0.78", "N9 -0.908 0.523 -1.945 -1.68 -0.85", "N10 0.799 -0.459 -4.472 -1.63 -0.13", "Ga11 -0.794 2.281 3.910 +1.61 -0.45", "Ga12 -2.374 -0.455 3.910 +1.61 -0.46", "Ga13 0.786 -0.458 3.901 +1.61 -0.47", "Ga14 -0.823 0.477 -3.873 +1.60 -0.28", "Ga15 -2.373 3.221 1.305 +1.61 -0.46", "Ga16 -3.981 0.443 1.306 +1.61 -0.46", "Ga17 -2.435 -0.457 -1.267 +1.60 -0.50"]}, "references": {"Mg_Ga(-1)": "One Mg lies on a 4-fold site of Ga, with 4 N at 2.03 to 2.04 Å.", "Sc_Ga(0)": "One Sc lies on a 4-fold site of Ga, with 4 N at 2.06 to 2.07 Å."}, "primitive_cell_Å": ["3.1839 0.0000 0.0000", "-1.5920 2.7574 0.0000", "0.0000 0.0000 5.1846"], "supercell_matrix": [[3, -1, 1], [-2, -3, 2], [1, -2, -2]], "nearest_image_Å": 12.6}, "run_times": ["r²SCAN relaxation in VASP, with core levels and a triplet's single point, 3 runs (156 atoms): 599 to 1,415 s each on 16 vCPUs (AMD EPYC).", "r²SCAN relaxation of the perfect cell in VASP, with core levels (156 atoms): 701 s on 16 vCPUs (AMD EPYC).", "r²SCAN single point in VASP, and its Bader charges in critic2, 4 runs (156 atoms): 502 to 664 s each on 16 vCPUs (AMD EPYC).", "r²SCAN single points without a core hole and with each, in VASP, from a semilocal warm-up, 4 runs (156 atoms): 970 to 3,490 s each on 16 vCPUs (AMD EPYC, Intel Xeon).", "HSE06 single point without a core hole, in VASP, from a semilocal warm-up, 4 runs (156 atoms): 2,006 to 3,052 s each on 16 vCPUs (AMD EPYC, Intel Xeon).", "HSE06 single point with a core hole, in VASP, from a semilocal warm-up, 6 runs (156 atoms): 1,786 to 3,535 s each on 16 vCPUs (AMD EPYC, Intel Xeon).", "PBEsol single points without a core hole and with each, in VASP, from a semilocal warm-up, 4 runs (156 atoms): 486 to 1,750 s each on 16 vCPUs (AMD EPYC).", "PBEsol single point without a core hole, in VASP, from a semilocal warm-up (156 atoms): 181 s on 16 vCPUs (Intel Xeon)."]}